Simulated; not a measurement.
{"material": "amorphous SiO₂/largely crystalline HfO₂ with an oxide layer of 75% Ag and 25% Mg", "family": "dipole layers between amorphous silica and largely crystalline hafnia", "design": {"dopant": "Mg", "codopant": "Ag", "share": 75}, "added_cations_1e14_per_cm2": {"Ag": 5.44, "Mg": 1.81}, "method": "Learned potentials made this structure. NEP89 quenched the two films, and PET-MAD relaxed them, and then, with every mass set to 25 u, melted the middle of the stack at 5000 K, held it at 3200 K for 4.5 ps, cooled it to 1400 K in 9 ps and then to 100 K, and relaxed it. r²SCAN at 500 eV (PAW, Γ point, dipole correction) then relaxed it for up to 12 steps, towards 0.12 eV/Å. Atoms tagged 0 stayed where the potentials put them, and those tagged 2 moved as one body. The undoped stacks' and crystalline oxides' values were calculated beforehand in the DFT code, with the same PAW files. A threshold shift is the vacuum step of a blank, which is the same stack with a layer of HfO₂, less this stack's.", "check_against_measurements": "This method missed its check: for six elements, differences between mean shifts were 0.32 V off, where 0.25 was allowed and predicting no change gives 0.44. That supports a large change's direction, and not its size. The other quantities are unchecked. No measured shift was compared for Ag.", "limits": "There is no silicon channel, gate metal or fixed charge, and the layer was put at the interface by hand. The potentials have no explicit long-range electrostatics. PET-MAD's energies favour large dipoles more than r²SCAN's do, so it probably exaggerates differences between layers. The slab's free faces can set its gap. The melt's height is fixed by an assumed volume for each oxide, which the added thickness mostly repeats.", "note": "This is one small glass. Its step scatters from glass to glass by 0.6 to 1.2 V, depending on the layer, so only the mean of many is a prediction. A state's shares are as the DFT code divides it among the atoms, and another division would give other shares.", "zero_of_the_shifts": "The blank only adds HfO₂ to HfO₂, which should shift nothing, yet its vacuum step lies 0.26 ± 0.05 V from that of the stack with no layer, for an unknown cause. So the zero of these shifts is unsure by about that much, and those from the blank were mostly more negative than the measured ones.", "threshold_shift_of_all_cells_V": {"mean": -0.831, "standard_error": 0.078, "cells": 123, "mean_from_the_stack_with_no_layer": -0.569}, "r2SCAN": {"vacuum_step_hafnia_less_silica_eV": -0.331, "slab_gap_eV": 1.89, "highest_filled_state_shares": {"Si": 0.0, "O": 0.4, "Hf": 0.03, "Mg": 0.0, "Ag": 0.56}, "lowest_empty_state_shares": {"Si": 0.04, "O": 0.37, "Hf": 0.01, "Mg": 0.0, "Ag": 0.58}, "threshold_shift_V": -1.065, "largest_force_left_eV_per_angstrom": 0.206, "dopants": {"Ag": {"effective_coordination_number": 2.95, "oxygen_bond_angstrom": 2.337, "share_of_its_oxygens_on_Si": 0.71, "share_of_its_oxygens_on_Hf": 0.29}, "Mg": {"effective_coordination_number": 3.95, "oxygen_bond_angstrom": 2.004, "share_of_its_oxygens_on_Si": 0.67, "share_of_its_oxygens_on_Hf": 0.33}}, "Si_O_Si_bridges": 42, "oxygens_on_one_Si": 12, "O_O_bonds": 0}, "structure_from_the_learned_potentials": {"cell_angstrom": [10.5, 10.5, 28.0], "elements": "Si O O Si O O O O O O O O O O Si O O O O Si O Si O Si O O O Si O O Si O Si Si O O O O O Si O O Si Si Si Si Si O O O O O O Si Si O O O Si Si Si Si O O O O O O Si Si O O O O Hf O O Hf Hf O O Hf O O O O O Hf Hf O O Hf Hf O O Hf O O O O O Hf O O O Hf Hf Hf O O Hf O O O Hf O O O O O O O O Hf O Hf Hf Hf Hf O O O O O O O O Hf Hf Hf Hf O O O O Mg Ag Ag Ag O O Mg O Ag O Ag Ag", "tags": "1001111100110100100000001010110110011001000101000001100100111100111110012212212222211111122211212111212122211212122211221122112121112212122211111111111111111", "positions_angstrom": [[5.654, 5.449, 9.708], [6.033, 1.217, 6.14], [3.886, 8.082, 8.456], [3.265, 5.169, 11.746], [2.489, 1.694, 9.811], [1.159, 4.851, 17.16], [10.483, 0.821, 8.89], [6.524, 4.151, 10.069], [4.447, 2.524, 7.866], [1.002, 2.716, 5.103], [1.007, 8.546, 12.687], [6.641, 1.565, 9.75], [8.086, 0.843, 7.825], [0.874, 2.622, 15.122], [3.244, 1.565, 8.396], [6.092, 9.52, 7.672], [1.998, 4.384, 11.138], [9.304, 9.105, 7.874], [6.905, 5.936, 5.868], [1.547, 9.244, 5.706], [5.449, 5.414, 8.118], [9.769, 4.477, 8.335], [0.288, 3.91, 7.235], [2.596, 6.413, 5.83], [6.994, 0.358, 12.107], [10.462, 9.365, 5.427], [8.316, 10.022, 10.042], [6.982, 0.121, 6.842], [2.955, 6.587, 12.373], [4.247, 5.296, 10.447], [2.14, 1.703, 5.718], [10.2, 4.425, 12.489], [5.18, 3.698, 13.694], [4.805, 9.402, 8.643], [7.857, 9.764, 5.774], [8.701, 3.29, 8.882], [3.264, 9.447, 11.496], [8.753, 5.523, 7.645], [1.642, 5.239, 5.232], [1.741, 9.007, 11.276], [5.622, 3.816, 5.967], [9.032, 7.354, 5.811], [8.516, 5.862, 6.081], [7.259, 1.9, 12.689], [4.952, 2.414, 6.315], [0.941, 1.235, 10.16], [9.152, 8.893, 6.239], [4.192, 6.049, 5.81], [2.104, 0.169, 5.166], [2.278, 7.878, 5.124], [9.487, 4.816, 5.22], [1.636, 8.132, 9.756], [0.908, 10.414, 11.042], [5.515, 5.344, 6.483], [2.284, 7.912, 8.207], [5.605, 9.654, 10.089], [2.138, 6.531, 7.384], [2.01, 1.713, 7.354], [9.132, 0.006, 8.713], [1.713, 1.444, 15.801], [0.421, 4.108, 11.103], [7.543, 2.934, 9.969], [3.814, 0.082, 8.234], [1.738, 9.137, 7.31], [10.416, 4.957, 9.739], [8.04, 2.221, 14.024], [8.072, 2.678, 11.484], [3.005, 1.886, 16.719], [6.855, 0.13, 10.505], [0.465, 4.179, 5.645], [3.65, 2.209, 5.368], [6.443, 6.764, 10.253], [7.326, 10.106, 22.831], [2.078, 3.095, 22.848], [7.386, 8.503, 18.663], [2.078, 10.1, 22.836], [4.521, 6.592, 22.897], [2.584, 8.378, 18.704], [5.95, 3.095, 21.357], [9.765, 3.099, 22.894], [7.325, 3.103, 22.824], [0.705, 10.101, 21.364], [9.767, 6.602, 22.888], [9.254, 8.017, 18.013], [0.673, 1.259, 17.188], [9.133, 3.964, 15.7], [6.118, 3.139, 19.234], [4.72, 3.101, 17.235], [7.524, 4.639, 18.751], [2.078, 6.602, 22.847], [4.521, 3.09, 22.892], [0.707, 3.102, 21.373], [2.43, 4.849, 18.784], [0.908, 3.155, 19.179], [10.09, 4.85, 21.079], [0.914, 8.845, 14.72], [2.114, 8.348, 20.885], [0.814, 10.144, 19.245], [6.399, 8.009, 17.093], [3.476, 3.02, 18.923], [7.362, 8.35, 20.88], [0.089, 6.634, 17.283], [10.088, 8.351, 21.073], [1.121, 6.638, 19.106], [2.117, 4.853, 20.892], [8.62, 8.35, 22.462], [3.37, 1.343, 22.47], [7.12, 1.33, 18.725], [3.691, 6.587, 19.177], [7.364, 4.858, 20.875], [2.214, 1.372, 18.78], [4.521, 10.093, 22.895], [6.486, 6.523, 19.178], [9.767, 10.1, 22.887], [8.617, 1.35, 22.459], [7.361, 1.351, 20.873], [9.935, 9.759, 15.508], [9.261, 5.25, 18.031], [10.089, 1.354, 21.075], [4.834, 1.344, 21.073], [3.338, 10.244, 18.748], [5.015, 3.177, 15.199], [4.839, 4.846, 21.082], [3.37, 8.342, 22.47], [6.377, 4.669, 17.09], [5.007, 6.556, 17.609], [8.617, 4.85, 22.462], [10.181, 9.859, 17.518], [5.951, 10.096, 21.362], [3.799, 4.951, 17.208], [8.389, 10.378, 18.158], [2.022, 0.066, 15.029], [2.114, 1.355, 20.885], [4.837, 8.344, 21.079], [3.772, 8.007, 17.087], [7.327, 6.602, 22.841], [8.55, 2.791, 18.304], [0.708, 6.601, 21.37], [5.956, 6.596, 21.367], [3.373, 4.844, 22.475], [10.22, 3.413, 17.218], [6.182, 10.054, 19.3], [1.214, 8.503, 17.137], [0.296, 7.012, 15.315], [5.668, 2.371, 12.79], [9.829, 3.221, 14.027], [4.159, 0.728, 12.265], [4.866, 10.004, 16.817], [6.875, 6.004, 12.246], [3.883, 4.188, 12.901], [5.951, 1.488, 17.154], [7.243, 3.771, 15.39], [0.257, 2.504, 10.844], [4.762, 7.831, 11.79], [6.424, 4.729, 13.835], [1.018, 6.031, 13.477], [8.259, 7.491, 9.321]]}, "structure_after_r2SCAN": {"cell_angstrom": [10.5, 10.5, 28.0], "elements": "Si O O Si O O O O O O O O O O Si O O O O Si O Si O Si O O O Si O O Si O Si Si O O O O O Si O O Si Si Si Si Si O O O O O O Si Si O O O Si Si Si Si O O O O O O Si Si O O O O Hf O O Hf Hf O O Hf O O O O O Hf Hf O O Hf Hf O O Hf O O O O O Hf O O O Hf Hf Hf O O Hf O O O Hf O O O O O O O O Hf O Hf Hf Hf Hf O O O O O O O O Hf Hf Hf Hf O O O O Mg Ag Ag Ag O O Mg O Ag O Ag Ag", "tags": "1001111100110100100000001010110110011001000101000001100100111100111110012212212222211111122211212111212122211212122211221122112121112212122211111111111111111", "positions_angstrom": [[5.843, 5.536, 9.674], [6.033, 1.217, 6.14], [3.886, 8.082, 8.456], [3.407, 5.291, 11.65], [2.524, 1.727, 9.812], [1.025, 4.808, 16.718], [10.449, 0.885, 8.943], [6.468, 4.092, 10.095], [4.447, 2.524, 7.866], [1.002, 2.716, 5.103], [0.893, 8.349, 12.373], [6.674, 1.514, 9.77], [8.086, 0.843, 7.825], [0.969, 2.482, 14.374], [3.244, 1.565, 8.396], [6.092, 9.52, 7.672], [2.047, 4.83, 10.917], [9.304, 9.105, 7.874], [6.905, 5.936, 5.868], [1.547, 9.244, 5.706], [5.449, 5.414, 8.118], [9.769, 4.477, 8.335], [0.288, 3.91, 7.235], [2.596, 6.413, 5.83], [7.087, 0.194, 12.079], [10.462, 9.365, 5.427], [8.353, 9.965, 10.018], [6.982, 0.121, 6.842], [3.284, 6.456, 12.731], [4.436, 5.709, 10.455], [2.14, 1.703, 5.718], [10.274, 4.637, 12.392], [5.173, 3.573, 13.315], [4.805, 9.402, 8.643], [7.857, 9.764, 5.774], [8.719, 3.305, 8.925], [3.242, 9.336, 11.34], [8.753, 5.523, 7.645], [1.642, 5.239, 5.232], [1.694, 9.014, 11.138], [5.622, 3.816, 5.967], [9.032, 7.354, 5.811], [8.516, 5.862, 6.081], [7.285, 1.739, 12.623], [4.952, 2.414, 6.315], [0.961, 1.331, 10.165], [9.152, 8.893, 6.239], [4.192, 6.049, 5.81], [2.104, 0.169, 5.166], [2.278, 7.878, 5.124], [9.487, 4.816, 5.22], [1.53, 8.118, 9.678], [0.951, 10.496, 11.044], [5.515, 5.344, 6.483], [2.284, 7.912, 8.207], [5.606, 9.617, 10.09], [2.138, 6.531, 7.384], [2.01, 1.713, 7.354], [9.144, -0.005, 8.7], [1.624, 1.364, 15.28], [0.53, 4.322, 11.041], [7.544, 2.912, 9.987], [3.814, 0.082, 8.234], [1.738, 9.137, 7.31], [10.398, 5.097, 9.683], [8.015, 2.1, 13.97], [8.141, 2.584, 11.475], [2.868, 1.822, 16.267], [6.894, 0.048, 10.474], [0.465, 4.179, 5.645], [3.65, 2.209, 5.368], [6.846, 6.74, 10.058], [7.177, 10.067, 22.343], [1.929, 3.056, 22.36], [7.217, 8.468, 18.169], [1.929, 10.06, 22.348], [4.372, 6.553, 22.409], [2.428, 8.344, 18.212], [5.802, 3.056, 20.869], [9.616, 3.06, 22.406], [7.176, 3.063, 22.336], [0.556, 10.061, 20.877], [9.618, 6.563, 22.4], [9.089, 7.997, 17.546], [0.506, 1.268, 16.633], [9.156, 3.975, 15.327], [5.933, 3.095, 18.736], [4.572, 3.05, 16.799], [7.335, 4.606, 18.301], [1.929, 6.563, 22.359], [4.373, 3.051, 22.404], [0.558, 3.062, 20.886], [2.311, 4.835, 18.312], [0.741, 3.09, 18.722], [9.942, 4.81, 20.591], [0.784, 8.68, 14.384], [1.965, 8.308, 20.397], [0.654, 10.129, 18.729], [6.265, 7.964, 16.583], [3.295, 2.988, 18.459], [7.213, 8.31, 20.392], [-0.121, 6.569, 16.866], [9.94, 8.312, 20.585], [0.975, 6.61, 18.642], [1.968, 4.813, 20.404], [8.471, 8.311, 21.974], [3.221, 1.303, 21.982], [6.937, 1.264, 18.236], [3.548, 6.575, 18.674], [7.215, 4.818, 20.388], [2.066, 1.315, 18.282], [4.372, 10.053, 22.407], [6.312, 6.496, 18.685], [9.618, 10.061, 22.4], [8.468, 1.311, 21.971], [7.212, 1.311, 20.385], [9.798, 9.681, 15.034], [9.124, 5.188, 17.708], [9.941, 1.314, 20.587], [4.685, 1.304, 20.585], [3.186, 10.198, 18.267], [4.832, 3.167, 14.809], [4.69, 4.807, 20.594], [3.221, 8.303, 21.982], [6.259, 4.658, 16.615], [4.855, 6.535, 17.096], [8.468, 4.81, 21.974], [10.011, 9.836, 17.024], [5.803, 10.057, 20.874], [3.667, 4.91, 16.741], [8.213, 10.346, 17.631], [1.95, -0.1, 14.666], [1.965, 1.316, 20.397], [4.689, 8.304, 20.591], [3.6, 7.972, 16.571], [7.178, 6.562, 22.353], [8.348, 2.754, 17.853], [0.559, 6.561, 20.882], [5.808, 6.557, 20.879], [3.224, 4.804, 21.987], [10.064, 3.368, 16.933], [6.014, 10.006, 18.805], [1.042, 8.43, 16.653], [0.014, 6.888, 14.893], [5.693, 2.166, 12.594], [9.804, 3.193, 13.652], [4.103, 0.564, 12.278], [4.671, 9.981, 16.133], [7.148, 6.086, 12.132], [3.932, 3.931, 12.372], [5.794, 1.432, 16.661], [7.248, 3.75, 15.06], [0.416, 2.694, 10.805], [4.886, 7.922, 12.004], [6.429, 4.583, 13.448], [1.597, 5.595, 13.98], [9.045, 7.272, 9.97]]}, "run_times": ["melt and quench of 2 cells with the learned potential PET-MAD, 64 runs (157 atoms): 2,581 to 6,597 s each on 4 vCPUs (AMD EPYC, Intel Xeon).", "r²SCAN relaxation, 125 runs (157 atoms): 120 to 1,118 s each on 16 vCPUs (AMD EPYC, Intel Xeon).", "HSE06 single point, 4 runs (157 atoms): 373 to 488 s each on 16 vCPUs (AMD EPYC)."]}